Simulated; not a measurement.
{"formula": "CdZnS2", "space_group": "P-4m2", "property": "point defect", "of": {"defect": "In on Cd's site"}, "method": {"name": "HSE06 supercell at one k-point, with the atoms held where r²SCAN left them after a search in PBEsol, and corrected for its size", "program": "VASP 6.6.1, with our DFT code for the band gap and the permittivities, and pydefect 0.10.1 for the correction", "known_error": "Twenty donors' levels were 0.13 eV from measured ones on average, but the eight deeper than 0.1 eV were 0.3 off and the worst 1.2."}, "notes": ["Charges from +1 to −1 were calculated, in a supercell of 48 atoms whose images lie 10.5 Å apart. There, at one k-point, VASP relaxed eight defect structures with PBEsol, and then, with r²SCAN, the best at each charge that the defect held. A relaxation stops, often at its first step in the second functional, once it is predicted to gain under 4 meV more in the first or 8 meV in the second, and that gain is counted. One that runs out of steps may have up to 50 meV left. The size correction (after Kumagai and Oba) uses a static permittivity of 8.8 to 9.1 by axis.", "A DX centre isn't ruled out, since the search has missed that deep state of charge −1 in other such donors. Only the nearest neighbours are listed, so longer bonds may be left out.", "The remaining notes are on the crystal's structure and ground state.", "The gap in r²SCAN is typically 20 to 30% too narrow, by our tests."], "caution": "Some of these results are doubtful; see the notes after them.", "values": {"host_band_gap_eV": 2.54, "stable_charges": [1, 0], "transition_levels": [{"charges": "+1/0", "above_valence_band_eV": 2.51, "below_conduction_band_eV": 0.03, "kind": "shallow donor"}]}, "structure": {"cell": {"a": 3.953, "c": 5.709}, "sites": [["Cd", "1a", 0, 0, 0], ["Zn", "1c", 0.5, 0.5, 0.5], ["S", "2g", 0, 0.5, 0.276]], "relaxed_in": "r²SCAN", "starting_structure": "a calculated one from the Materials Project"}, "ground_state": {"method": "r²SCAN", "program": "our DFT code", "energy_above_hull_meV_per_atom": 20, "magnetic_order": "none"}, "notes_on_the_results": {"notes": ["VASP then ran HSE06 on two of the defect's structures and on the perfect cell, with the atoms held. Those are the states that were stable in r²SCAN or might become so, and the hybrid hasn't tested any other charge. The valence-band top is the perfect cell's highest level, moved by r²SCAN's step from its k-point to the true top, and the gap of 2.5 eV is HSE06's by our DFT code.", "As the Fermi level rises through the gap, the defect's charge goes from +1 to 0. (+1/0) is shallow: no deeper state of its electron was found, and a hydrogen-like model with a calculated band mass of 0.18 free-electron masses binds it by roughly 0.031 eV. No negative state was found to be stable in the gap.", "Counting from the valence-band top, the study from r²SCAN's energies, in the same gap, has (+1/0) shallow, about 0.031 eV from its own band's edge by a hydrogen-like model.", "At a charge of +1, it has 4 S at 2.48 Å, where Cd had 4 S at 2.53 Å.", "A shallow level's depth isn't the hybrid's own, since the model takes its mass and permittivity from the study in r²SCAN. HSE06 often makes so wide a gap too narrow, by a few tenths of an eV or, in the widest, by over 2 eV, so levels may lie further from one edge or both than is given, and one just inside the true gap may be missed.", "The remaining notes are on the crystal's structure and ground state.", "Another structure of this formula, one built by analogy in space group I-42d, lies 12 meV per atom below the crystal."]}, "run_times": {"this_property": ["Our DFT code, r²SCAN single point (4 atoms, 96 k-points): 2 s on 4 vCPUs (Intel Xeon).", "Our DFT code, HSE06 single point (4 atoms, 108 k-points): 6 s on 16 vCPUs (Intel Xeon).", "Our DFT code, r²SCAN single point with band energies (4 atoms, 216 k-points, bands at 4 k-points): 4 s on 4 vCPUs (Intel Xeon).", "Our DFT code, r²SCAN DFPT Γ-point phonons, permittivity and Born charges with their ground state (4 atoms, 150 k-points, 600-point k-mesh for the field's response in a reduced basis): 1.7 min on 4 vCPUs (Intel Xeon).", "pydefect, finite-size charge corrections, 13 runs: 1 to 5 s each on 4 vCPUs, summing to 40 s.", "Its runs, timed or not, include those on the perfect crystal, and the semilocal search for the defect's structures."]}}